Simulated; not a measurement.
{"material": "amorphous Al₆₄Ti₁₆Hf₁₃La₇ oxide", "family": "amorphous high-κ oxides", "design": {"base": "Al", "second": "Hf", "second_percent": 13, "third": "Ti", "third_percent": 16, "fourth": "La", "fourth_percent": 7, "nitrogen": 0}, "nominal_atomic_percent": {"Al": 24.2, "Hf": 4.91, "La": 2.65, "O": 62.19, "Ti": 6.05}, "method": "One cell of this glass, which learned potentials quenched from the melt and DFT then relaxed. One cell's values scatter about the glass's. Springs kept the hot anions from pairing. So fast a quench leaves more disorder than a real glass has, and the composition may really crystallise or unmix. VASP then calculated the cells in r²SCAN+rVV10 at one k-point, without spin. A cell counts as relaxed if no force is over 0.15 eV/Å. A learned potential proposes how the ions follow a strain or a field, and directions in which it slides are pinned. That can leave one cell's modulus a fifth too high. The moduli are Voigt's averages, an upper bound. Neighbours are counted within 1.32 times the cation's usual distance to its three nearest anions, and their means are over the cations. The mean bond length averages each kind of bond's median. The formation energy is from the elements' crystals and molecules, whose runs had their own cutoff and k-meshes, with no correction. The electrons' responses are plain r²SCAN's. The spectrum is of independent electrons on a finer mesh, with the empty bands raised by HSE06's shift. Tauc's line is fitted where α is 30,000 to 200,000 per cm, and no gap is given where it ends well below the cells' lowest transitions. The index is at 633 nm, from ε∞ in a finite field, with that spectrum's dispersion.", "check_against_measurements": {"summary": "Against measurements on dense films and bulk glasses of oxides and oxynitrides, this method's mean error, and its root-mean-square error in a change, were: density 1% low and 5% (45 cases); Young's modulus 18% low and 21% (29 cases); index 1% high and 3% (34 cases); dielectric constant κ 3% low and 37% (76 cases); Tauc gap 13% low and 23% (31 cases, and 1 with no value). Over amorphous materials of all sorts, they were 1% high and 2% for 50 bond lengths, and 1% high and 13% for 53 coordination numbers. No formation energy or thermal conductivity was compared.", "properties": {"density": {"bar": "met", "least_change_taken_as_resolved": "12%"}, "Young's modulus": {"bar": "missed, with an error in a change of 21% (23% among films), against a bar of 11% and 64% for predicting no change", "least_change_taken_as_resolved": "26%"}, "refractive index": {"bar": "missed, with an error in a change of 4.1% among films, against a bar of 3.5% and 19% for predicting no change", "least_change_taken_as_resolved": "7%"}, "dielectric constant κ": {"bar": "missed, with an error in a change of 37% (45% among films), against a bar of 15% and 90% for predicting no change", "least_change_taken_as_resolved": "57%"}, "Tauc gap": {"bar": "missed, with an error in a change of 23%, against a bar of 9% and 39% for predicting no change", "least_change_taken_as_resolved": "26%"}, "mean bond length": {"bar": "missed, with an error in a change of 2.7% among films, against a bar of 2% and 22% for predicting no change", "least_change_taken_as_resolved": "4%"}, "mean coordination number": {"bar": "missed, with an error in a change of 13% (15% among films), against a bar of 10% and 69% for predicting no change", "least_change_taken_as_resolved": "17%"}}}, "atoms_in_the_cell": {"Al": 25, "Hf": 5, "La": 3, "O": 64, "Ti": 6}, "density_g_per_cm3": 4.713, "youngs_modulus_gpa": 154.281, "mean_coordination": 5.359, "mean_bond_length_angstrom": 1.972, "formation_energy_ev_per_atom": -3.351, "bulk_modulus_gpa": 131.276, "shear_modulus_gpa": 59.151, "failures": [], "structure_from_the_learned_potential": {"cubic_cell_side_angstrom": 10.526, "positions_angstrom": {"Al": [[6.153, 4.46, 8.053], [8.103, 6.733, 4.162], [8.179, 0.824, 3.931], [2.242, 6.167, 8.874], [0.613, 0.328, 2.996], [1.338, 3.542, 2.82], [9.246, 4.056, 4.537], [4.916, 2.609, 5.947], [6.578, 3.048, 3.103], [6.036, 9.172, 8.243], [8.789, 4.875, 1.874], [3.919, 9.33, 2.748], [6.713, 1.555, 8.712], [0.647, 4.48, 0.056], [6.016, 5.182, 5.074], [3.463, 1.347, 3.544], [4.366, 10.234, 6.104], [8.567, 4.055, 9.673], [3.876, 4.755, 2.799], [8.644, 5.81, 6.826], [10.075, 1.557, 5.955], [3.321, 10.211, 9.05], [9.968, 1.954, 8.642], [1.533, 1.635, 0.436], [6.417, 8.737, 4.782]], "Hf": [[8.647, 7.209, 9.586], [8.612, 9.403, 6.971], [9.522, 10.067, 0.73], [4.104, 7.677, 0.192], [1.557, 3.986, 6.234]], "La": [[3.907, 6.964, 6.091], [0.901, 7.037, 2.122], [3.566, 2.888, 8.959]], "O": [[7.257, 6.108, 2.266], [8.207, 2.402, 8.975], [5.424, 4.356, 9.633], [4.783, 9.12, 4.259], [5.39, 5.235, 6.746], [5.417, 8.873, 1.592], [7.444, 8.068, 8.119], [1.69, 7.325, 7.624], [5.886, 2.71, 7.543], [0.474, 3.409, 4.417], [5.834, 1.416, 10.282], [6.637, 6.938, 10.498], [1.404, 6.088, 10.402], [2.156, 5.154, 2.615], [9.495, 5.855, 3.41], [7.8, 5.053, 8.282], [7.609, 8.38, 3.369], [8.907, 7.356, 5.737], [4.855, 9.226, 9.512], [0.963, 7.967, 4.518], [4.469, 5.549, 4.248], [10.125, 5.042, 6.159], [6.442, 6.973, 4.981], [0.117, 8.933, 6.674], [5.374, 3.851, 2.102], [1.28, 1.743, 2.184], [7.135, 10.52, 8.109], [9.771, 9.04, 9.335], [9.757, 6.713, 7.978], [10.505, 4.152, 1.691], [3.108, 3.042, 3.398], [1.863, 5.88, 5.588], [2.939, 9.212, 6.13], [10.238, 3.609, 9.37], [10.515, 1.057, 10.188], [0.594, 9.546, 1.756], [2.984, 8.15, 1.867], [2.072, 4.618, 8.109], [4.435, 5.945, 1.293], [7.707, 10.065, 5.217], [5.571, 8.966, 6.542], [8.203, 3.682, 3.101], [2.947, 0.947, 10.207], [5.916, 3.377, 4.725], [0.283, 0.435, 4.818], [8.964, 8.01, 0.984], [4.291, 0.492, 7.732], [9.487, 0.639, 7.366], [7.838, 5.022, 5.352], [0.428, 2.521, 7.12], [7.593, 4.013, 0.64], [7.478, 10.004, 0.818], [3.909, 6.634, 9.002], [9.341, 0.479, 2.653], [4.287, 0.512, 2.209], [1.702, 10.459, 8.11], [4.473, 1.13, 5.056], [9.285, 5.587, 0.081], [1.995, 3.303, 0.121], [6.773, 1.291, 2.844], [3.331, 3.101, 6.452], [8.724, 2.167, 5.035], [2.381, 8.718, 9.778], [2.38, 10.356, 3.702]], "Ti": [[6.01, 5.094, 0.736], [5.956, 0.412, 1.241], [0.398, 6.894, 6.197], [1.398, 9.493, 5.295], [0.999, 8.937, 8.533], [7.149, 7.942, 1.636]]}}, "structure_relaxed_by_dft": {"cubic_cell_side_angstrom": 10.51, "positions_angstrom": {"Al": [[6.148, 4.453, 8.053], [8.077, 6.709, 4.133], [8.162, 0.815, 3.933], [2.237, 6.159, 8.849], [0.61, 0.331, 2.994], [1.339, 3.538, 2.801], [9.239, 4.057, 4.534], [4.918, 2.601, 5.946], [6.572, 3.039, 3.109], [6.021, 9.139, 8.24], [8.781, 4.858, 1.875], [3.912, 9.322, 2.752], [6.696, 1.544, 8.691], [0.634, 4.494, 0.053], [6.007, 5.173, 5.069], [3.463, 1.354, 3.539], [4.381, 10.206, 6.07], [8.56, 4.043, 9.66], [3.866, 4.747, 2.789], [8.623, 5.808, 6.813], [10.05, 1.549, 5.954], [3.314, 10.197, 9.021], [9.947, 1.95, 8.626], [1.525, 1.641, 0.434], [6.422, 8.722, 4.781]], "Hf": [[8.642, 7.185, 9.571], [8.6, 9.371, 6.99], [9.504, 10.048, 0.732], [4.064, 7.666, 0.198], [1.552, 3.971, 6.206]], "La": [[3.9, 6.943, 6.073], [0.879, 7.024, 2.155], [3.55, 2.888, 8.937]], "O": [[7.265, 6.103, 2.29], [8.186, 2.4, 8.957], [5.418, 4.35, 9.63], [4.792, 9.139, 4.26], [5.389, 5.223, 6.744], [5.394, 8.855, 1.589], [7.417, 8.022, 8.127], [1.691, 7.315, 7.6], [5.875, 2.707, 7.535], [0.476, 3.411, 4.4], [5.822, 1.415, 10.262], [6.647, 6.915, 10.505], [1.405, 6.102, 10.377], [2.15, 5.152, 2.592], [9.497, 5.837, 3.416], [7.797, 5.054, 8.28], [7.601, 8.37, 3.36], [8.883, 7.351, 5.721], [4.838, 9.204, 9.506], [0.958, 7.968, 4.507], [4.453, 5.531, 4.247], [10.102, 5.027, 6.153], [6.422, 6.96, 4.963], [0.117, 8.918, 6.657], [5.375, 3.85, 2.113], [1.27, 1.744, 2.177], [7.13, 10.482, 8.118], [9.73, 9.03, 9.3], [9.751, 6.718, 7.952], [10.487, 4.133, 1.685], [3.103, 3.046, 3.383], [1.847, 5.871, 5.558], [2.947, 9.191, 6.116], [10.229, 3.599, 9.35], [10.501, 1.051, 10.164], [0.594, 9.534, 1.755], [2.97, 8.138, 1.885], [2.06, 4.62, 8.076], [4.433, 5.932, 1.298], [7.708, 10.05, 5.219], [5.585, 8.945, 6.533], [8.19, 3.678, 3.101], [2.927, 0.95, 10.174], [5.913, 3.372, 4.726], [0.283, 0.445, 4.809], [8.96, 8.003, 0.975], [4.299, 0.478, 7.709], [9.471, 0.63, 7.362], [7.825, 5.024, 5.338], [0.428, 2.514, 7.11], [7.59, 4.01, 0.644], [7.454, 9.971, 0.821], [3.906, 6.623, 8.985], [9.319, 0.477, 2.647], [4.274, 0.517, 2.196], [1.706, 10.434, 8.064], [4.473, 1.134, 5.043], [9.295, 5.566, 0.084], [1.99, 3.315, 0.124], [6.758, 1.284, 2.847], [3.325, 3.092, 6.428], [8.705, 2.163, 5.031], [2.369, 8.707, 9.759], [2.38, 10.351, 3.7]], "Ti": [[6.006, 5.091, 0.745], [5.939, 0.417, 1.236], [0.393, 6.887, 6.174], [1.4, 9.49, 5.3], [0.99, 8.924, 8.514], [7.136, 7.952, 1.623]]}}, "run_times": ["melt and quench on the learned potential PET-MAD-S 1.6 (with VASP's single points, to correct its pressure), 6 runs (98 to 103 atoms): 3,074 to 3,385 s each on 4 vCPUs (Intel Xeon).", "r²SCAN+rVV10 relaxation in VASP, 6 runs (98 to 103 atoms): 335 to 1,480 s each on 16 vCPUs (AMD EPYC).", "r²SCAN response to a field in VASP, 4 runs (98 to 103 atoms): 1,282 to 2,610 s each on 16 vCPUs (AMD EPYC).", "r²SCAN+rVV10 force constants in VASP, 4 runs (98 to 103 atoms): 525 to 989 s each on 16 vCPUs (AMD EPYC, Intel Xeon).", "r²SCAN+rVV10 elastic constants in VASP, 6 runs (98 to 103 atoms): 1,118 to 3,062 s each on 16 vCPUs (AMD EPYC, Intel Xeon).", "HSE06 levels in VASP, 4 runs (98 to 103 atoms): 150 to 390 s each on 16 vCPUs (AMD EPYC, Intel Xeon).", "r²SCAN optical spectrum in VASP, 4 runs (98 to 103 atoms): 483 to 1,212 s each on 16 vCPUs (AMD EPYC, Intel Xeon)."]}